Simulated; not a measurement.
{"formula": "Sr2SnSe5", "space_group": "P2_12_12", "property": "relaxed structure and formation energy", "method": {"name": "r²SCAN+rVV10", "program": "dft", "known_error": "On compounds with a large volume per atom in our tests, it missed measured formation enthalpies by 0.06 eV per atom and volumes by 1.7% on average. Its competing phases and elements may have used any of our builds. Put on one zero, their energies agreed within 0.13 meV per atom in nine of ten, but about one magnetic run in fifty ended in another state."}, "notes": ["A learned potential took the relaxation's first steps, and DFT finished it. No distortion of lower symmetry was looked for, except any that an order of spins or orbitals brings, so the crystal may be unstable against one.", "The values with spin–orbit coupling rest on a further run, with no atom moved. All the others leave it out.", "The hull is built from a list of measured and predicted phases of these elements, in the same method. Most of those were relaxed by a learned potential and then loosely by DFT, which in a few left the potential's cell as it was.", "A label such as Sr1 counts that element's sites, in the structure's order.", "The formation energy is relative to fcc Sr (ferromagnetic in r²SCAN+rVV10, unlike the real metal; the moments lower that metal by about 8 meV per Sr atom), grey Sn and trigonal Se.", "Our list of phases has no other structure of this formula, so none was compared.", "The gap in r²SCAN+rVV10 is typically 20 to 30% too narrow, by our tests."], "structure": {"cell": {"a": 12.113, "b": 16.569, "c": 8.609}, "sites": [["Sr", "4c", 0.1154, 0.1786, 0.2555], ["Sr", "4c", 0.1185, 0.1793, 0.758], ["Sr", "4c", 0.2461, 0.4305, 0.2426], ["Sr", "4c", 0.2484, 0.4292, 0.74], ["Sn", "4c", 0.0529, 0.6051, 0.5068], ["Sn", "4c", 0.09, 0.672, 0.9859], ["Se", "2a", 0, 0, 0.3462], ["Se", "2a", 0, 0, 0.8393], ["Se", "2b", 0, 0.5, 0.2789], ["Se", "2b", 0, 0.5, 0.727], ["Se", "4c", 0.0574, 0.8904, 0.5117], ["Se", "4c", 0.061, 0.8917, 0.0104], ["Se", "4c", 0.1208, 0.3255, 0.9954], ["Se", "4c", 0.1314, 0.3186, 0.4949], ["Se", "4c", 0.1267, 0.736, 0.7183], ["Se", "4c", 0.1317, 0.7488, 0.2328], ["Se", "4c", 0.2418, 0.0726, 0.5133], ["Se", "4c", 0.2462, 0.5697, 0.9875]], "relaxed_in": "r²SCAN+rVV10", "before_relaxation": {"source": "a measured one from the Crystallography Open Database", "space_group": "P2_12_12", "cell": {"a": 12.057, "b": 16.583, "c": 8.639}, "sites": [["Sr", "4c", 0.1148, 0.1787, 0.2545], ["Sr", "4c", 0.1172, 0.1793, 0.7584], ["Sr", "4c", 0.2457, 0.4294, 0.2415], ["Sr", "4c", 0.247, 0.4291, 0.7404], ["Sn", "4c", 0.053, 0.6034, 0.5], ["Sn", "4c", 0.0927, 0.674, 0.9855], ["Se", "2a", 0, 0, 0.3489], ["Se", "2a", 0, 0, 0.8433], ["Se", "2b", 0, 0.5, 0.273], ["Se", "2b", 0, 0.5, 0.7204], ["Se", "4c", 0.0579, 0.8914, 0.5117], ["Se", "4c", 0.061, 0.8933, 0.0115], ["Se", "4c", 0.1179, 0.3254, 0.9945], ["Se", "4c", 0.1279, 0.3186, 0.495], ["Se", "4c", 0.1309, 0.7389, 0.723], ["Se", "4c", 0.1333, 0.7482, 0.2344], ["Se", "4c", 0.2424, 0.0731, 0.5132], ["Se", "4c", 0.2454, 0.5698, 0.9876]]}}, "values": {"formation_energy_eV_per_atom": -1.394, "energy_above_hull_meV_per_atom": 0, "cohesive_energy_eV_per_atom": 4.0, "band_gap_eV": 1.29, "gap_is_direct": false, "least_direct_gap_eV": 1.36, "density_g_per_cm3": 5.3, "volume_Å3_per_atom": 27.0, "magnetic_order": "none", "formation_energy_with_spin_orbit_eV_per_atom": -1.392, "band_gap_with_spin_orbit_eV": 1.26, "least_direct_gap_with_spin_orbit_eV": 1.34, "dimensions_of_bonding": 3, "is_polar": false, "nearest_neighbours_Å": {"Se–Se": 2.41, "Sn–Se": 2.53, "Sr–Se": 3.11}, "neighbours": {"Sr1, Sr2 and Sr3": "9 Se at 3.11 to 3.59 Å", "Sr4": "9 Se at 3.13 to 3.35 Å", "Sn1": "6 Se (5 at 2.55 to 2.97 and 1 at 3.49 Å)", "Sn2": "4 Se at 2.53 to 2.57 Å [SnSe₄, with angles of 99, 101, 121 and 139°]", "Se1 and Se2": "2 Se at 2.41 to 2.44 Å (106 to 108° apart) and 4 Sr at 3.35 to 3.37 Å", "Se3 and Se4": "2 Sn at 2.65 to 2.70 Å (87 to 89° apart) and 2 Sr at 3.21 to 3.23 Å", "Se5 and Se6": "1 Se at 2.41 to 2.44 Å and 4 Sr at 3.21 to 3.29 Å", "Se7, Se8, Se11 and Se12": "1 Sn at 2.54 to 2.57 Å and 4 Sr at 3.11 to 3.31 Å", "Se9": "2 Sn at 2.57 and 2.97 Å (101° apart) and 3 Sr (1 at 3.27, 1 at 3.30 and 1 at 3.59 Å)", "Se10": "2 Sn at 2.53 and 3.49 Å and 3 Sr (1 at 3.23, 1 at 3.24 and 1 at 3.33 Å)"}, "shortest_distances_of_other_pairs_Å": {"Sn–Sn": 3.71}, "lowest_mixture_of_other_formulas": [{"formula": "Sr4Sn2Se9", "space_group": "Pbam", "share_of_atoms": 0.938, "formation_energy_eV_per_atom": -1.465, "structure_is_from": "the Materials Project"}, {"formula": "Se", "share_of_atoms": 0.062}], "energy_above_that_mixture_meV_per_atom": -21}, "measured": ["Measured at an unlisted temperature: a = 12.057 Å, b = 16.583 Å and c = 8.639 Å (Assoud et al., Chemistry of Materials, 2004; COD 4000404). The relaxed volume is the same. In the measured cell, the relaxed fractional coordinates put every atom within 0.09 Å of its measured place.", "Measured: density 5.34 g/cm³ (orthorhombic, 200 K, calculated from X-ray cell).", "Measured: volume 26.77 Å³/atom (293 K, diffraction).", "Measured: volume 26.99 Å³/atom (293 K, diffraction)."], "notes_on_the_results": {"notes": ["Its formula gives only the ratio of its atoms. Judged by their distances, some form Se3 groups.", "Through their 9 Se, Sr1 and Sr2 each share faces with 5 Sr, edges with 4 Sn, and corners with 9 Sr. Through their 9 Se, Sr3 and Sr4 each share faces with 5 Sr, edges with 2 Sn, and corners with 8 Sr and 4 Sn. Through its 6 Se, Sn1 shares edges with 8 Sr and 1 Sn, and corners with 2 Sr and 2 Sn (Sn–Se–Sn 100 to 101°). Through its 4 Se, Sn2 shares edges with 4 Sr, and corners with 6 Sr and 2 Sn (Sn–Se–Sn 100 to 101°).", "The relaxed crystal is itself among the listed phases, one from the Materials Project, and the Materials Project or the COD lists a sample in its space group.", "No moments survive from a start with parallel spins.", "The band gap is indirect, from the zone-boundary point k = (0, 0, 0.5) to Γ. The least direct gap lies at Γ. Here k is in the reciprocal axes of the conventional cell."]}, "run_times": {"relaxation_and_ground_state": ["The learned potential PET-MAD, first guess at the structure, which DFT may not use (64 atoms): 13 s on 4 vCPUs (AMD EPYC).", "r²SCAN+rVV10 single point, 3 runs (64 atoms): from 19 s (4 k-points) to 3.4 min (8 k-points, spin-polarised) on 16 vCPUs, summing to 5.2 min.", "r²SCAN+rVV10 relaxation (64 atoms, 8 k-points, 6 steps): 80 s on 16 vCPUs (AMD EPYC).", "r²SCAN+rVV10 single point with band energies, 2 runs (64 atoms, 8 k-points): 1.7 min (bands at 15 k-points) and 3.2 min (bands at 34 k-points) on 16 vCPUs (Intel Xeon).", "r²SCAN+rVV10+SOC single point with band energies (64 atoms, 4 k-points, bands at 12 k-points): 5.7 min on 16 vCPUs (AMD EPYC).", "Together these used 4.6 vCPU-hours."]}}